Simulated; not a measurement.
{"formula": "La3Pt2Zn9", "space_group": "Immm", "property": "relaxed structure and formation energy", "method": {"name": "r²SCAN", "program": "dft", "known_error": "On alloys and other crystals with few anions or none in our tests, it missed measured formation enthalpies by 0.05 eV per atom and volumes by 1.5% on average. Its competing phases and elements may have used any of our builds. Put on one zero, their energies agreed within 0.13 meV per atom in nine of ten, but about one magnetic run in fifty ended in another state."}, "notes": ["A learned potential took the relaxation's first steps, and DFT finished it. No distortion of lower symmetry was looked for, except any that an order of spins or orbitals brings, so the crystal may be unstable against one.", "The values with spin–orbit coupling rest on a further run, with no atom moved. All the others leave it out.", "The hull is built from a list of measured and predicted phases of these elements, in the same method. Most of those were relaxed by a learned potential and then loosely by DFT, which in a few left the potential's cell as it was.", "In our tests the cohesive energies of 22 transition metals missed by 0.4 eV per atom on average, and a compound carries its elements' errors in proportion.", "The states at the Fermi level are averaged over about 0.1 eV.", "A label such as La1 counts that element's sites, in the structure's order.", "The formation energy is relative to double hcp La, fcc Pt and hcp Zn.", "Our list of phases has no other structure of this formula, so none was compared."], "structure": {"cell": {"a": 4.365, "b": 9.165, "c": 13.303}, "sites": [["La", "2a", 0, 0, 0], ["La", "4i", 0, 0, 0.3103], ["Pt", "4h", 0, 0.2213, 0.5], ["Zn", "2d", 0.5, 0, 0.5], ["Zn", "8l", 0, 0.2832, 0.1242], ["Zn", "8l", 0, 0.3556, 0.3277]], "relaxed_in": "r²SCAN", "before_relaxation": {"source": "a calculated one from the Alexandria database", "space_group": "Immm", "cell": {"a": 4.407, "b": 9.254, "c": 13.366}, "sites": [["La", "2a", 0, 0, 0], ["La", "4i", 0, 0, 0.3126], ["Pt", "4h", 0, 0.2246, 0.5], ["Zn", "2d", 0.5, 0, 0.5], ["Zn", "8l", 0, 0.2828, 0.1246], ["Zn", "8l", 0, 0.3571, 0.3257]]}}, "values": {"formation_energy_eV_per_atom": -0.545, "energy_above_hull_meV_per_atom": 53, "cohesive_energy_eV_per_atom": 3.15, "band_gap_eV": 0.0, "states_at_fermi_level_per_eV_per_atom": 0.42, "unenhanced_sommerfeld_coefficient_mJ_per_K2_per_mol_of_atoms": 0.99, "density_g_per_cm3": 8.71, "volume_Å3_per_atom": 19.01, "magnetic_order": "none", "formation_energy_with_spin_orbit_eV_per_atom": -0.539, "band_gap_with_spin_orbit_eV": 0.0, "states_at_fermi_level_with_spin_orbit_per_eV_per_atom": 0.42, "dimensions_of_bonding": 3, "is_polar": false, "nearest_neighbours_Å": {"Zn–Zn": 2.58, "Pt–Zn": 2.6, "La–Zn": 3.08}, "neighbours": {"La1": "12 Zn (4 at 3.08 and 8 at 3.43 Å) and 4 Pt at 3.36 Å", "La2": "14 Zn at 3.08 to 3.59 Å and 2 Pt at 3.24 Å", "Pt": "8 Zn (2 at 2.60, 4 at 2.74 and 2 at 2.98 Å) and 4 La (2 at 3.24 and 2 at 3.36 Å)", "Zn1": "4 Zn at 2.58 Å, 4 Pt at 2.98 Å and 4 La at 3.34 Å [cuboctahedron]", "Zn2": "4 Zn (1 at 2.58, 2 at 2.61 and 1 at 2.79 Å), 2 Pt at 2.74 Å and 4 La (3 at 3.08 and 1 at 3.59 Å) [1 more Zn at 3.31 Å]", "Zn3": "1 Pt at 2.60 Å, 4 Zn (2 at 2.61, 1 at 2.65 and 1 at 2.79 Å) and 5 La (2 at 3.14, 1 at 3.27 and 2 at 3.43 Å)"}, "lowest_mixture_of_other_formulas": [{"formula": "La3Zn22", "space_group": "I4_1/amd", "share_of_atoms": 0.536, "formation_energy_eV_per_atom": -0.314, "structure_is_from": "the Materials Project"}, {"formula": "LaPtZn", "space_group": "Pnma", "share_of_atoms": 0.429, "formation_energy_eV_per_atom": -0.972, "structure_is_by_analogy": true}, {"formula": "LaZn4", "space_group": "Cmcm", "share_of_atoms": 0.036, "formation_energy_eV_per_atom": -0.372, "structure_is_from": "the Materials Project"}], "energy_above_that_mixture_meV_per_atom": 53}, "notes_on_the_results": {"notes": ["No lower state came from starting with parallel or opposed spins."]}, "run_times": {"relaxation_and_ground_state": ["The learned potential PET-MAD, first guess at the structure, which DFT may not use (14 atoms): 20 s on 4 vCPUs (AMD EPYC).", "r²SCAN single point, 4 runs (14 atoms): from 12 s (135 k-points, light settings) to 20 s (40 k-points, spin-polarised) on 4 vCPUs (AMD EPYC), summing to 63 s.", "r²SCAN single point, 10 runs: from 7 s (14 atoms, 135 k-points, spin-polarised, light settings) to 32 s (28 atoms, 96 k-points, spin-polarised, light settings) on 16 vCPUs (AMD EPYC), summing to 2.8 min.", "r²SCAN relaxation (14 atoms, 135 k-points, 6 steps): 14 s on 16 vCPUs (AMD EPYC).", "r²SCAN single point with band energies (14 atoms, 189 k-points, bands at 161 k-points): 17 s on 16 vCPUs (AMD EPYC).", "r²SCAN single point with density of states (14 atoms, 135 k-points, 1,080-point k-mesh for the density of states): 18 s on 16 vCPUs (AMD EPYC).", "r²SCAN+SOC single point with density of states (14 atoms, 135 k-points, 1,080-point k-mesh for the density of states): 56 s on 16 vCPUs (AMD EPYC).", "Together these used 78 vCPU-minutes."]}}